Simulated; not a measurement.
{"formula": "CaRuIrP2", "space_group": "I-4m2", "property": "Mössbauer parameters", "of": {"nucleus": "193Ir"}, "method": {"name": "r²SCAN", "program": "dft", "known_error": "These runs use's own PAW data, which differ from the ground state's."}, "notes": ["Spin–orbit coupling is left out, which can move the gradients at and beside Ir. In our tests it moved some heavy elements' by next to nothing, and Bi's in Bi₂Se₃ by over half."], "structure": {"cell": {"a": 4.021, "c": 9.838}, "sites": [["Ca", "2a", 0, 0, 0], ["Ru", "2c", 0, 0.5, 0.25], ["Ir", "2d", 0, 0.5, 0.75], ["P", "4e", 0, 0, 0.3744]], "relaxed_in": "r²SCAN", "starting_structure": "a calculated one from the Alexandria database"}, "values": {"sites": {"Ir": {"isomer_shift_mm_per_s": -0.53, "quadrupole_splitting_mm_per_s": 0.11, "Vzz_1e21_V_per_m2": 0.69, "asymmetry": 0, "Vzz_axis": "along c"}}}, "ground_state": {"method": "r²SCAN", "program": "dft", "energy_above_hull_meV_per_atom": 53, "magnetic_order": "none"}, "notes_on_the_results": {"notes": ["The parameters are for atoms at rest. Velocities are for the γ ray of 73 keV. The splitting has the sign of eQVzz, for the ground level's tabulated quadrupole moment Q of +751 mb (Stone, IAEA, INDC(NDS)-0833, 2021).", "At Ir, a coarser mesh of k-points changes the quadrupole splitting by 0.02 mm/s.", "By Löwdin's projections in the DFT code, Ir's d orbitals hold 8.10 electrons, and dxy + dx²−y² − (dxz + dyz)/2 − dz² is −0.18, with z along the axis of Vzz. These counts move charge from anions to cations, so they compare only between sites with like neighbours, and to about 0.03 electron. A positive imbalance makes Vzz more positive, but uneven p orbitals, which aren't counted, often outweigh it.", "The isomer shift is against Ir metal, from the density at the nucleus by a straight line that is fitted to the measured shifts of 7 sites. So few sites make the known error itself unsure, and five of them are complex ions, which we calculated in salts of our own choice."]}, "run_times": {"this_property": ["r²SCAN single point with electric field gradients (5 atoms, 4,800 k-points): 70 s on 4 vCPUs (Intel Xeon).", "r²SCAN single point with electric field gradients on a coarser k-mesh as a check (5 atoms, 2,304 k-points): 25 s on 4 vCPUs (Intel Xeon).", "r²SCAN single point (5 atoms, 1,125 k-points): 19 s on 4 vCPUs (Intel Xeon).", "Together these used 7.6 vCPU-minutes."]}}